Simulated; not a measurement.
{"formula": "Ca3Mn3N5", "space_group": "P-1", "property": "refractive index and optical absorption", "method": {"name": "r²SCAN by independent particles, moved to HSE06's gap, without excitons, local fields, phonons or spin–orbit coupling", "program": "dft", "known_error": "We have no test on magnets, and in our tests on 54 other crystals with direct gaps over 1.2 eV, it missed the refractive index measured below the gap by 3% on average."}, "notes": ["HSE06 can hold up moments and open a false gap in a compound that is really a metal, as many with one d electron or a mixed valence are.", "The onsets share the error of HSE06's gap. In our tests on 44 magnetic insulators of 3d metals, HSE06 missed the measured gap, mostly an edge of absorption, by 0.7 eV on average, and was usually too wide.", "The remaining notes are on the crystal's structure and ground state.", "r²SCAN can choose the wrong magnetic order, or give one to a crystal that really has none."], "caution": "Some of these results are doubtful; see the notes after them.", "structure": {"cell": {"a": 5.728, "b": 6.801, "c": 8.321, "alpha": 106.86, "beta": 106.35, "gamma": 93.78}, "sites": [["Ca", "2i", 0.1458, 0.1792, 0.2001], ["Ca", "2i", 0.1652, 0.3735, 0.8798], ["Ca", "2i", 0.3046, 0.906, 0.5934], ["Mn", "2i", 0.2042, 0.452, 0.5691], ["Mn", "2i", 0.3839, 0.6374, 0.2782], ["Mn", "2i", 0.4021, 0.8206, 0.9699], ["N", "2i", 0.1085, 0.5529, 0.3729], ["N", "2i", 0.2789, 0.0279, 0.8917], ["N", "2i", 0.2084, 0.7251, 0.0734], ["N", "2i", 0.337, 0.2018, 0.5029], ["N", "2i", 0.4489, 0.6075, 0.7991]], "relaxed_in": "r²SCAN", "starting_structure": "a calculated one from the Alexandria database"}, "values": {"refractive_index_at_long_wavelengths": 3.31, "electronic_permittivity": 11.0, "refractive_index_at_589_nm": 2.82, "refractive_index_at_589_nm_by_polarisation": {"at 59° from b": 1.9, "at 30° from a": 3.04, "at 27° from c": 3.56}, "birefringence_at_long_wavelengths": 0.504, "birefringence_at_589_nm": 1.66, "abbe_number": null, "onset_of_direct_absorption_at_1_per_μm_eV": 1.35, "onset_above_band_gap_eV": 0.06, "onset_of_direct_absorption_at_10_per_μm_eV": 1.41, "direct_absorption_at_589_nm_per_μm": 24, "efficiency_of_an_ideal_solar_cell_0.5_μm_thick_by_direct_absorption_percent": 31.9}, "ground_state": {"method": "r²SCAN", "program": "dft", "energy_above_hull_meV_per_atom": 47, "magnetic_order": "antiferromagnetic"}, "notes_on_the_results": {"notes": ["Every transition is moved up by 1.01 eV, which makes the least direct gap 1.35 eV, as in HSE06. The band gap in HSE06 is 1.29 eV, and without phonons nothing is absorbed between the two.", "The transition across r²SCAN's least direct gap is weak: its Kane energy 2|p|²/m is 0.04 eV, as a mean over polarisations. No transition at that point up to 3.0 eV higher has a mean Kane energy of 1 eV. But absorption is strong just above that gap, so the transition across the least direct gap doesn't describe the edge.", "The polarisations' onsets lie close together: their spread, from where one reaches 1 per μm to where all do, is 0.01 eV.", "Up to 8 eV, the mean ε₂, smoothed by 0.1 eV, has peaks of 11 at 1.8 eV and 8.7 at 3.1 eV.", "Light of 589 nm lies above the direct gap, so the index there is the real part of a complex one, which we haven't tested and which can change fast with the wavelength. The mean index doesn't rise from 656 nm to 486, where it is 3.29 and 2.94, so it has no Abbe number.", "Sunlight (AM1.5G) offers 36.0 mA/cm² above the band gap of 1.29 eV, of which a film 500 nm thick on a mirror, with no reflection at its front, absorbs 34.8 by direct transitions. With only the radiative loss of a perfect absorber with that gap, a film's efficiency would be 31.9%. That is as uncertain as the absorption near the edge.", "The shift exceeds the gap that it corrects, so the strength of the absorption near the edge is uncertain. Where that absorption is strong, the index is uncertain too, even at long wavelengths. In a magnet one shift for all transitions is crude, and those within an ion's own shell, which colour many such crystals, are missing.", "The remaining notes are on the crystal's structure and ground state.", "The crystal's relaxation moved far from the starting structure.", "Calculated moments can open a gap as narrow as this crystal's in one that is really a metal, as r²SCAN's do in TaSe₂, though a real gap may also be wider."]}, "run_times": {"this_property": ["HSE06 single point with band energies (44 atoms, 18 k-points, bands at 9 k-points, spin-polarised): 1.9 min on 32 vCPUs (AMD EPYC).", "r²SCAN single point with independent-particle optics (44 atoms, 96 k-points, 448 bands, k·p interpolation between the k-points, spin-polarised): 8.5 min on 16 vCPUs (AMD EPYC).", "r²SCAN single point with independent-particle optics (44 atoms, 96 k-points, 1 k-point for the optics, 170 empty bands, spin-polarised): 4.2 min on 16 vCPUs (AMD EPYC).", "Together these used 4.4 vCPU-hours."]}}